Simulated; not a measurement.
{"formula": "Hf4RhAl", "space_group": "I422", "property": "orbital make-up of the electronic states", "method": {"name": "r²SCAN, with Löwdin's projections of the states", "program": "our DFT code", "known_error": "In our tests on 61 crystals, our DFT code and VASP agreed within 0.05 eV on a centre and 1 point on a share nine times in ten, but another choice of orbitals often changes a share by 10 to 60% of itself, and typically moves a centre by 0.1 eV, or by 0.3 for an early metal's d and 0.7 for a metal's p."}, "notes": ["Our DFT code projects the states on free atoms' orbitals, made orthogonal by Löwdin's method, and our own script averages over energy, so counts and shares are approximate.", "A shell's centre is the mean energy of the middle 80% of its filled states, over all its element's atoms, and its marks are the means around their 10% and 90% points. Its count includes its share of the bonds, so a formally empty shell has one too.", "Energies are from the Fermi level, and states are counted down to −12 eV, or −17 for Hf 5d and Al 3p. A shell may have gaps between its marks, so its centre is a mean and needn't be a level. Weight in a distant band can pull a mark far out, and the centre too.", "Densities of states are of both spins, and are converged to about 5%, except beside narrow peaks and in dips. Those at the Fermi level are averaged over about 0.1 eV, so beside a steep edge they take in its tail.", "The rest of the states lies in shells that aren't named, such as most elements' outer s, or in no orbital, as between the atoms. Most metals' empty p shells aren't projected on, so their neighbours' counts and shares take in part of that weight.", "These states are calculated without spin–orbit coupling, which would split Hf 5d."], "values": {"filled_shells": {"Hf 5d": {"electrons_per_atom": 3.0, "centre_eV": -1.59, "lower_mark_eV": -4.2, "upper_mark_eV": -0.3}, "Rh 4d": {"electrons_per_atom": 8.3, "centre_eV": -3.17, "lower_mark_eV": -4.2, "upper_mark_eV": -1.4}, "Al 3p": {"electrons_per_atom": 2.5, "centre_eV": -2.57, "lower_mark_eV": -4.9, "upper_mark_eV": -0.5}}, "states_at_the_fermi_level_per_eV_per_atom": 0.62, "mean_states_per_eV_per_atom_in_ranges_from_the_fermi_level": {"−1.5 to 0 eV": 1.07, "−0.3 to 0 eV": 0.9, "0 to 0.3 eV": 0.63, "0 to 1.5 eV": 0.76}, "shares_at_the_fermi_level_percent": {"Hf 5d": 74, "Rh 4d": 8, "Al 3p": 6, "the rest": 11}, "states_at_the_fermi_level_per_eV_per_atom_of_its_element": {"Hf 5d": 0.69, "Rh 4d": 0.31, "Al 3p": 0.24}}, "structure": {"cell": {"a": 6.663, "c": 5.275}, "sites": [["Hf", "8j", 0.3419, 0.8419, 0.25], ["Rh", "2a", 0, 0, 0], ["Al", "2b", 0, 0, 0.5]], "relaxed_in": "r²SCAN", "starting_structure": "a calculated one from the Alexandria database"}, "ground_state": {"method": "r²SCAN", "program": "our DFT code", "energy_above_hull_meV_per_atom": 63, "magnetic_order": "none"}, "notes_on_the_results": {"notes": ["Within 1.5 eV of the Fermi level the density of states, per eV and atom and averaged over about 0.1 eV, is highest (1.69) at −0.55 eV. It stays above half of that from −0.97 to −0.12 eV. Within 1.5 eV of the Fermi level it is lowest (0.24) at +1.15 eV."]}, "run_times": {"this_property": ["Our DFT code, r²SCAN single point with density of states (6 atoms, 9×9×9 k-mesh, 16×16×16 k-mesh for the density of states): 28 s on 16 vCPUs (AMD EPYC)."]}}